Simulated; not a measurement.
{"formula": "Yb3AgO6", "space_group": "P-1", "property": "band gap", "method": {"name": "HSE06, without phonons or spin–orbit coupling", "program": "dft", "known_error": "We have no test on such magnets, and in our tests on 44 magnetic insulators of 3d metals HSE06 missed the measured gap by 0.7 eV on average."}, "notes": ["Whether the gap is direct is judged in the zone of the magnetic cell, which is twice as large as the crystal's primitive cell and folds its bands.", "HSE06 with spin–orbit coupling isn't set up here for magnets.", "Spin–orbit coupling, which is left out, splits a partly filled f shell, and may change this gap markedly.", "The remaining notes are on the crystal's structure and ground state.", "r²SCAN binds trivalent Yb too weakly, by about 0.6 eV for each Yb atom beyond its usual error, and divalent YbCl₂ by 0.4, in our tests against measurement. It also puts Yb's filled 4f levels too high, which narrows the gap of a compound of divalent Yb or closes it.", "The ground state's two gaps alone don't show whether spin–orbit coupling has inverted the bands.", "r²SCAN can choose the wrong magnetic order, or give one to a crystal that really has none."], "caution": "The crystal's structure or ground state is in some doubt; see the notes after the results.", "structure": {"cell": {"a": 3.494, "b": 5.466, "c": 6.932, "alpha": 89.9, "beta": 77.01, "gamma": 88.86}, "sites": [["Ag", "1a", 0, 0, 0], ["Yb", "1b", 0, 0, 0.5], ["Yb", "2i", 0.3836, 0.5316, 0.765], ["O", "2i", 0.13, 0.2012, 0.2158], ["O", "2i", 0.1721, 0.6819, 0.1047], ["O", "2i", 0.4774, 0.256, 0.5307]], "relaxed_in": "r²SCAN", "starting_structure": "a guess, made by putting other elements into another crystal's structure, and relaxing or resizing it with learned potentials"}, "values": {"band_gap_eV": 2.18, "gap_type": "direct", "least_direct_gap_eV": 2.18, "band_gap_with_spin_orbit_eV": null}, "ground_state": {"method": "r²SCAN", "program": "dft", "energy_above_hull_meV_per_atom": 0, "band_gap_eV": 0.47, "band_gap_with_spin_orbit_eV": 0.29, "magnetic_order": "antiferromagnetic", "kind_of_order_is_decided_in_this_method": false}, "notes_on_the_results": {"notes": ["The remaining notes are on the crystal's structure and ground state.", "The magnetic order is undecided, since the lowest states are too close to rank with confidence.", "The gap depends on the order: in r²SCAN and on the same k-points, another state, with a net moment of 1.0 μB per formula unit, has a gap that is 0.06 eV narrower."]}, "run_times": {"this_property": ["HSE06 single point with band energies (20 atoms, 30 k-points, bands at 7 k-points, spin-polarised): 9.8 min on 16 vCPUs (AMD EPYC)."]}}